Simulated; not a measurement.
{"material": "amorphous SiO₂/largely crystalline HfO₂ with an oxide layer of 75% Sr and 25% In", "family": "dipole layers between amorphous silica and largely crystalline hafnia", "design": {"dopant": "Sr", "codopant": "In", "share": 25}, "added_cations_1e14_per_cm2": {"In": 1.81, "Sr": 5.44}, "method": "Learned potentials made this structure. NEP89 quenched the two films, and PET-MAD relaxed them, and then, with every mass set to 25 u, melted the middle of the stack at 5000 K, held it at 3200 K for 4.5 ps, cooled it to 1400 K in 9 ps and then to 100 K, and relaxed it. r²SCAN at 500 eV (PAW, Γ point, dipole correction) then relaxed it for up to 12 steps, towards 0.12 eV/Å. Atoms tagged 0 stayed where the potentials put them, and those tagged 2 moved as one body. The undoped stacks' and crystalline oxides' values were calculated beforehand in the DFT code, with the same PAW files. A threshold shift is the vacuum step of a blank, which is the same stack with a layer of HfO₂, less this stack's.", "check_against_measurements": "This method missed its check: for six elements, differences between mean shifts were 0.32 V off, where 0.25 was allowed and predicting no change gives 0.44. That supports a large change's direction, and not its size. The other quantities are unchecked. No measured shift was compared for In. Measured with Sr alone, in other stacks: the most negative of five caps of unknown dose (Kirsch et al., Applied Physics Letters, 2008), whose shifts were 0.25 to 0.6 V in size (Sivasubramani et al., VLSI Symposium 2007).", "limits": "There is no silicon channel, gate metal or fixed charge, and the layer was put at the interface by hand. The potentials have no explicit long-range electrostatics. PET-MAD's energies favour large dipoles more than r²SCAN's do, so it probably exaggerates differences between layers. The slab's free faces can set its gap. The melt's height is fixed by an assumed volume for each oxide, which the added thickness mostly repeats.", "note": "This is one small glass. Its step scatters from glass to glass by 0.6 to 1.2 V, depending on the layer, so only the mean of many is a prediction. A state's shares are as the DFT code divides it among the atoms, and another division would give other shares.", "zero_of_the_shifts": "The blank only adds HfO₂ to HfO₂, which should shift nothing, yet its vacuum step lies 0.26 ± 0.05 V from that of the stack with no layer, for an unknown cause. So the zero of these shifts is unsure by about that much, and those from the blank were mostly more negative than the measured ones.", "threshold_shift_of_all_cells_V": {"mean": -1.067, "standard_error": 0.08, "cells": 127, "mean_from_the_stack_with_no_layer": -0.805}, "r2SCAN": {"vacuum_step_hafnia_less_silica_eV": -0.757, "slab_gap_eV": 4.229, "highest_filled_state_shares": {"O": 0.96, "Si": 0.0, "Hf": 0.03, "Sr": 0.0, "In": 0.0}, "lowest_empty_state_shares": {"O": 0.6, "Si": 0.04, "Hf": 0.16, "Sr": 0.06, "In": 0.14}, "threshold_shift_V": -0.259, "largest_force_left_eV_per_angstrom": 0.1, "dopants": {"In": {"effective_coordination_number": 4.63, "oxygen_bond_angstrom": 2.106, "share_of_its_oxygens_on_Si": 0.4, "share_of_its_oxygens_on_Hf": 0.6}, "Sr": {"effective_coordination_number": 5.69, "oxygen_bond_angstrom": 2.541, "share_of_its_oxygens_on_Si": 0.29, "share_of_its_oxygens_on_Hf": 0.75}}, "Si_O_Si_bridges": 42, "oxygens_on_one_Si": 12, "O_O_bonds": 0}, "structure_from_the_learned_potentials": {"cell_angstrom": [10.5, 10.5, 29.0], "elements": "O Si O O O Si Si Si Si O O Si O O O O Si O O O O O O Si O Si O O O O O Si O O O O Si O O Si O O Si O Si Si O O O Si Si Si Si O Si Si O Si O O O Si Si O O O O O O O O O O Hf O O O Hf Hf Hf O O O Hf O O O O Hf Hf Hf Hf O Hf Hf O O O O O Hf Hf O O O Hf Hf Hf O O O O O O O Hf O O O O O O O Hf O O Hf Hf Hf O O Hf O O O O Hf O O O O O O Hf O Sr O O Sr O Sr In Sr O Sr O O O In O Sr", "tags": "10011101111111000001100011010111011110101011100001010001110100000111000122221112212121111111212211222121222122221112111221121212211122112211221211111111111111111", "positions_angstrom": [[3.98, 0.204, 12.63], [4.524, 10.298, 5.793], [1.972, 4.996, 6.339], [3.448, 10.318, 9.973], [3.693, 1.771, 15.446], [3.823, 3.932, 12.014], [3.104, 3.962, 6.91], [1.216, 2.659, 11.913], [6.396, 7.927, 10.268], [0.727, 8.266, 10.383], [0.814, 1.908, 13.285], [1.368, 8.262, 11.859], [2.176, 1.663, 11.074], [8.0, 4.46, 11.031], [4.598, 0.019, 7.431], [3.506, 0.895, 5.13], [0.924, 6.164, 6.805], [7.426, 4.479, 6.186], [9.435, 8.549, 8.503], [8.164, 4.271, 15.322], [7.67, 8.673, 10.971], [1.912, 10.171, 6.735], [0.801, 6.593, 8.374], [9.848, 1.529, 6.138], [9.698, 5.163, 12.942], [8.101, 2.867, 14.612], [3.828, 8.836, 5.569], [6.822, 0.619, 11.667], [4.62, 3.964, 6.242], [4.993, 4.201, 15.34], [4.405, 6.082, 9.946], [10.345, 7.475, 9.32], [3.237, 8.404, 8.088], [4.294, 2.919, 13.186], [5.494, 7.611, 11.618], [4.259, 5.43, 12.481], [2.91, 0.264, 11.443], [7.57, 10.186, 7.387], [8.566, 2.776, 13.051], [2.565, 8.672, 6.613], [1.754, 9.816, 12.095], [9.697, 3.078, 6.544], [9.181, 3.955, 12.066], [2.797, 7.428, 11.763], [4.183, 6.677, 11.449], [2.15, 1.126, 6.013], [9.974, 0.565, 7.451], [9.91, 5.659, 6.421], [6.497, 2.114, 6.774], [4.668, 4.608, 9.286], [7.138, 0.727, 6.203], [8.089, 10.276, 11.202], [8.919, 4.444, 6.892], [8.658, 4.427, 8.511], [4.135, 9.626, 8.716], [8.218, 5.427, 9.741], [5.518, 8.863, 9.282], [3.792, 3.256, 14.784], [6.092, 4.233, 8.389], [0.466, 7.764, 13.059], [2.488, 2.455, 6.909], [8.942, 10.105, 8.269], [6.124, 3.7, 6.845], [1.508, 7.546, 6.131], [8.492, 1.073, 5.358], [6.995, 6.535, 9.604], [8.684, 0.231, 9.748], [9.453, 6.405, 10.131], [3.309, 4.565, 8.375], [6.03, 0.002, 5.257], [0.724, 1.404, 5.28], [4.527, 3.599, 10.577], [3.645, 2.72, 22.052], [5.396, 3.836, 22.333], [0.149, 5.246, 21.851], [5.389, 5.207, 23.802], [9.137, 6.122, 18.818], [7.177, 10.016, 19.314], [7.236, 2.679, 19.839], [7.148, 1.253, 23.443], [7.146, 10.497, 21.861], [3.45, 9.521, 17.889], [1.894, 10.457, 23.815], [6.988, 9.078, 16.061], [7.143, 7.97, 22.044], [5.452, 9.149, 20.209], [0.298, 0.997, 18.192], [8.866, 9.125, 20.164], [0.116, 10.04, 19.558], [3.816, 10.333, 19.644], [0.107, 5.01, 19.592], [9.076, 1.766, 17.564], [3.634, 5.247, 21.852], [8.761, 5.238, 17.034], [8.899, 3.835, 22.336], [8.892, 5.21, 23.803], [4.127, 6.764, 17.621], [1.94, 7.647, 15.996], [8.901, 10.458, 23.813], [5.396, 10.458, 23.816], [5.393, 9.088, 22.343], [3.623, 3.5, 19.602], [3.642, 10.496, 21.859], [5.847, 1.108, 19.334], [0.148, 2.72, 22.054], [3.639, 6.498, 23.437], [1.896, 3.838, 22.34], [10.053, 0.549, 13.979], [0.147, 10.498, 21.855], [0.142, 7.972, 22.047], [5.399, 2.4, 23.862], [1.888, 7.651, 23.866], [1.75, 3.838, 20.202], [7.577, 3.073, 17.921], [5.55, 3.819, 20.219], [3.647, 1.251, 23.443], [1.973, 9.412, 20.172], [8.85, 3.828, 20.283], [2.383, 3.961, 14.987], [1.898, 2.4, 23.87], [5.394, 7.648, 23.865], [6.823, 5.54, 17.544], [5.64, 10.14, 15.111], [7.141, 6.501, 23.432], [6.708, 2.1, 14.71], [7.138, 5.246, 21.847], [2.396, 7.708, 17.928], [8.894, 9.088, 22.339], [0.148, 1.249, 23.443], [9.623, 6.572, 15.814], [8.586, 1.136, 19.54], [5.336, 5.878, 16.389], [7.15, 2.721, 22.049], [8.889, 7.65, 23.864], [0.8, 10.215, 15.181], [1.482, 6.253, 18.938], [1.892, 9.088, 22.34], [3.641, 7.971, 22.053], [6.9, 8.519, 18.0], [10.188, 3.838, 17.725], [1.892, 5.208, 23.813], [8.897, 2.401, 23.87], [6.3, 7.297, 15.349], [0.142, 6.502, 23.436], [7.687, 0.302, 17.277], [8.551, 7.279, 13.305], [3.171, 1.632, 19.186], [0.416, 8.764, 18.076], [3.192, 9.807, 15.046], [8.718, 9.25, 15.029], [5.571, 1.945, 16.907], [10.452, 8.48, 16.071], [6.875, 6.63, 19.698], [10.354, 3.182, 11.21], [1.125, 5.778, 14.299], [9.224, 1.854, 15.395], [9.219, 10.215, 12.365], [3.84, 3.845, 17.773], [5.741, 0.909, 13.358], [2.189, 3.986, 12.041], [1.847, 2.564, 17.003]]}, "structure_after_r2SCAN": {"cell_angstrom": [10.5, 10.5, 29.0], "elements": "O Si O O O Si Si Si Si O O Si O O O O Si O O O O O O Si O Si O O O O O Si O O O O Si O O Si O O Si O Si Si O O O Si Si Si Si O Si Si O Si O O O Si Si O O O O O O O O O O Hf O O O Hf Hf Hf O O O Hf O O O O Hf Hf Hf Hf O Hf Hf O O O O O Hf Hf O O O Hf Hf Hf O O O O O O O Hf O O O O O O O Hf O O Hf Hf Hf O O Hf O O O O Hf O O O O O O Hf O Sr O O Sr O Sr In Sr O Sr O O O In O Sr", "tags": "10011101111111000001100011010111011110101011100001010001110100000111000122221112212121111111212211222121222122221112111221121212211122112211221211111111111111111", "positions_angstrom": [[4.057, 0.221, 12.638], [4.524, 10.298, 5.793], [1.972, 4.996, 6.339], [3.471, 10.269, 9.997], [4.146, 1.846, 15.37], [3.94, 3.977, 11.966], [3.104, 3.962, 6.91], [1.346, 2.706, 11.79], [6.44, 7.954, 10.218], [0.751, 8.279, 10.385], [0.958, 1.949, 13.15], [1.43, 8.327, 11.843], [2.353, 1.724, 10.994], [8.08, 4.486, 11.011], [4.598, 0.019, 7.431], [3.506, 0.895, 5.13], [0.924, 6.164, 6.805], [7.426, 4.479, 6.186], [9.435, 8.549, 8.503], [8.607, 4.174, 15.156], [7.727, 8.688, 10.872], [1.912, 10.171, 6.735], [0.801, 6.593, 8.374], [9.848, 1.529, 6.138], [9.955, 5.121, 12.781], [8.42, 2.781, 14.428], [3.828, 8.836, 5.569], [6.854, 0.608, 11.584], [4.62, 3.964, 6.242], [5.381, 4.311, 15.102], [4.414, 6.123, 9.898], [10.362, 7.495, 9.321], [3.237, 8.404, 8.088], [4.51, 2.955, 13.072], [5.546, 7.65, 11.57], [4.309, 5.494, 12.438], [2.991, 0.308, 11.452], [7.57, 10.186, 7.387], [8.747, 2.753, 12.845], [2.565, 8.672, 6.613], [1.745, 9.916, 12.063], [9.697, 3.078, 6.544], [9.354, 3.948, 11.911], [2.87, 7.526, 11.72], [4.233, 6.734, 11.396], [2.15, 1.126, 6.013], [9.974, 0.565, 7.451], [9.91, 5.659, 6.421], [6.497, 2.114, 6.774], [4.684, 4.644, 9.253], [7.138, 0.727, 6.203], [8.138, 10.275, 11.158], [8.919, 4.444, 6.892], [8.658, 4.427, 8.511], [4.135, 9.626, 8.716], [8.235, 5.452, 9.721], [5.535, 8.862, 9.23], [4.173, 3.326, 14.687], [6.092, 4.233, 8.389], [0.594, 7.819, 13.085], [2.488, 2.455, 6.909], [8.942, 10.105, 8.269], [6.124, 3.7, 6.845], [1.508, 7.546, 6.131], [8.492, 1.073, 5.358], [7.004, 6.537, 9.563], [8.727, 0.273, 9.72], [9.466, 6.427, 10.117], [3.309, 4.565, 8.375], [6.03, 0.002, 5.257], [0.724, 1.404, 5.28], [4.612, 3.64, 10.532], [4.235, 2.695, 21.822], [5.985, 3.812, 22.103], [0.738, 5.222, 21.621], [5.979, 5.182, 23.572], [9.638, 6.06, 18.628], [7.755, 9.965, 19.126], [7.843, 2.628, 19.636], [7.738, 1.229, 23.213], [7.736, 10.472, 21.631], [3.98, 9.656, 17.681], [2.484, 10.432, 23.585], [7.39, 9.03, 15.928], [7.733, 7.946, 21.814], [5.99, 9.15, 19.99], [0.858, 1.003, 17.94], [9.443, 9.101, 19.964], [0.652, 10.083, 19.351], [4.425, 10.427, 19.426], [0.641, 5.0, 19.381], [9.603, 1.689, 17.289], [4.224, 5.222, 21.622], [9.189, 5.126, 16.884], [9.489, 3.81, 22.106], [9.482, 5.185, 23.573], [4.648, 6.922, 17.61], [2.414, 7.633, 15.921], [9.491, 10.433, 23.583], [5.986, 10.433, 23.586], [5.983, 9.063, 22.113], [4.232, 3.702, 19.398], [4.232, 10.471, 21.629], [6.449, 1.08, 19.189], [0.738, 2.695, 21.824], [4.229, 6.474, 23.207], [2.486, 3.813, 22.11], [10.415, 0.374, 13.791], [0.737, 10.473, 21.625], [0.732, 7.947, 21.817], [5.989, 2.375, 23.633], [2.478, 7.626, 23.636], [2.313, 3.806, 19.949], [8.152, 3.022, 17.71], [6.164, 3.809, 19.994], [4.237, 1.226, 23.213], [2.554, 9.438, 19.914], [9.448, 3.771, 20.068], [2.754, 3.993, 14.95], [2.488, 2.375, 23.64], [5.983, 7.623, 23.635], [7.263, 5.45, 17.427], [6.004, 10.1, 15.016], [7.73, 6.476, 23.202], [6.988, 2.106, 14.591], [7.728, 5.221, 21.617], [2.879, 7.797, 17.849], [9.484, 9.063, 22.109], [0.738, 1.224, 23.213], [10.029, 6.479, 15.66], [9.197, 1.09, 19.311], [5.698, 5.826, 16.382], [7.74, 2.696, 21.819], [9.479, 7.625, 23.634], [1.163, 10.158, 15.067], [2.017, 6.282, 18.815], [2.481, 9.063, 22.11], [4.231, 7.946, 21.823], [7.464, 8.451, 17.85], [10.708, 3.81, 17.518], [2.482, 5.183, 23.584], [9.487, 2.376, 23.64], [6.727, 7.226, 15.27], [0.732, 6.477, 23.207], [8.162, 0.257, 17.119], [8.697, 7.071, 13.394], [3.944, 1.806, 18.904], [0.882, 8.776, 17.905], [3.562, 9.829, 15.11], [9.102, 9.158, 14.914], [6.036, 1.931, 16.816], [10.885, 8.372, 15.906], [7.398, 6.612, 19.513], [10.521, 3.213, 11.008], [1.439, 5.7, 14.07], [9.53, 1.716, 15.144], [9.287, 10.205, 12.283], [4.491, 4.156, 17.584], [5.887, 0.92, 13.325], [2.308, 4.028, 12.005], [2.368, 2.674, 16.992]]}, "run_times": ["melt and quench of 2 cells with the learned potential PET-MAD, 64 runs (161 atoms): 3,834 to 8,552 s each on 4 vCPUs (AMD EPYC).", "r²SCAN relaxation, 128 runs (161 atoms): 103 to 1,333 s each on 16 vCPUs (AMD EPYC, Intel Xeon).", "HSE06 single point, 4 runs (161 atoms): 414 to 574 s each on 16 vCPUs (AMD EPYC)."]}